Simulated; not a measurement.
{"material": "PtSeS on HfSeS", "family": "stacked monolayers of transition-metal dichalcogenides", "design": {"first": "HfSeS", "second": "PtSeS"}, "what": "The band offsets of one monolayer on another. The barrier for an electron is the second sheet's conduction edge less the first's, and for a hole the first's valence edge less the second's. Where a sheet's two faces are of different elements, the one named last faces the other sheet. A polar sheet's free structure may be given either way up. No sheet's stability was tested. Structures are Cartesian, in Å.", "method": "Each free sheet is relaxed in r²SCAN+rVV10 within its structure type, after a rough relaxation in PBEsol. Its band edges against the vacuum are HSE06's, with r²SCAN's shift by spin–orbit coupling. A slightly strained common cell, relaxed in r²SCAN+rVV10, adds the dipole that joining makes. It stands for a twisted or incommensurate stack, on which the spacing and binding depend. The sheets' mixing of states and screening of each other are left out, as are excitons, and an alloy is one ordered cell. All is in VASP, without spin polarisation.", "check_against_measurements": {"summary": "Five measured barriers for electrons, all between dichalcogenides of Mo, W or Pt, were missed by 0.07 eV on average, and the difference between two that share a sheet by 0.13 eV, against 0.29 for predicting no change. Three are differences of excitons' energies that neglect their binding, so are probably too small (Baranowski 2017, Catanzaro 2023, Zhao 2024), one is converted from a valence offset (Li 2021, with Goryca 2019's gaps), and the only one from tunnelling spectra was missed by 0.26 eV (Zhang 2025). No polar sheet, no sheet of Zr, Hf or Pd, and no gap or binding energy was checked.", "properties": {"barrier for electrons": {"bar": "missed, with only five measured junctions and four independent changes, where it asks for six of each (their error in a change was 0.13 eV, against 0.29 for predicting none)", "least_change_taken_as_resolved": "0.3 eV"}}, "failed": {"barrier for holes": "an error in a change of 1.12 eV, against a bar of 0.35 and 1.07 for predicting no change, mostly through three doubtful measurements among nine"}}, "caution": "Some of these results are doubtful; see the notes after them.", "first": {"name": "HfSeS", "formula": "HfSeS", "structure_type": "octahedra, like CdI₂", "edges_against_the_facing_vacuum_eV": {"r2SCAN": {"valence": -6.076, "conduction": -4.917}, "HSE06": {"valence": -6.325, "conduction": -4.769}, "HSE06_with_spin_orbit_shift": {"valence": -6.178, "conduction": -4.767}}, "edges_in_this_cell's_zone": ["Γ", "M"], "gap_eV": 1.411, "least_direct_gap_eV": 2.289, "vacuum_rise_from_far_to_facing_side_eV": -0.069, "before_relaxing": {"symbols": ["S", "Hf", "Se"], "cell": [[3.6465, 0.0, 0.0], [-1.82325, 3.157962, 0.0], [0.0, 0.0, 17.129279]], "positions": [[-0.0, 2.105308, 7.0], [0.0, 0.0, 8.438812], [1.82325, 1.052654, 10.129279]]}, "relaxed": {"symbols": ["S", "Hf", "Se"], "cell": [[3.689182, 0.0, 0.0], [-1.844591, 3.194925, 0.0], [0.0, 0.0, 16.992775]], "positions": [[-0.0, 2.12995, 7.0], [-0.0, 0.0, 8.385896], [1.844591, 1.064975, 9.992775]]}}, "second": {"name": "PtSeS", "formula": "PtSeS", "structure_type": "octahedra, like CdI₂", "edges_against_the_facing_vacuum_eV": {"r2SCAN": {"valence": -6.623, "conduction": -4.838}, "HSE06": {"valence": -6.923, "conduction": -4.655}, "HSE06_with_spin_orbit_shift": {"valence": -6.786, "conduction": -4.675}}, "edges_in_this_cell's_zone": ["Γ", "0.45 Å⁻¹ from Γ"], "gap_eV": 2.111, "least_direct_gap_eV": 2.29, "vacuum_rise_from_far_to_facing_side_eV": 0.744, "before_relaxing": {"symbols": ["S", "Pt", "Se"], "cell": [[3.4463, 0.0, 0.0], [-1.72315, 2.984583, 0.0], [0.0, 0.0, 16.970596]], "positions": [[-0.0, 1.989722, 7.0], [0.0, 0.0, 8.359818], [1.72315, 0.994861, 9.970596]]}, "relaxed": {"symbols": ["S", "Pt", "Se"], "cell": [[3.606292, 0.0, 0.0], [-1.803146, 3.12314, 0.0], [0.0, 0.0, 16.576884]], "positions": [[-0.0, 2.082093, 7.0], [-0.0, 0.0, 8.224162], [1.803146, 1.041047, 9.576884]]}}, "alignment": "type I, with both carriers lowest in HfSeS", "barriers_from_first_into_second_eV": {"electron": 0.129, "hole": 0.571}, "stack": {"principal_strains": [[-0.0112, -0.0112], [0.0116, 0.0116]], "spacing_A": 3.287, "rigid_binding_meV_per_A2": 14.31, "rise_of_second_sheet_by_the_dipole_eV": 0.037, "before_relaxing": {"symbols": ["S", "Hf", "Se", "S", "Hf", "Se", "S", "Hf", "Se", "S", "Hf", "Se", "S", "Hf", "Se", "S", "Hf", "Se", "S", "Hf", "Se", "S", "Pt", "Se", "S", "Pt", "Se", "S", "Pt", "Se", "S", "Pt", "Se", "S", "Pt", "Se", "S", "Pt", "Se", "S", "Pt", "Se"], "cell": [[9.651627, 0.0, 0.0], [4.825813, 8.358554, 0.0], [0.0, 0.0, 22.971659]], "positions": [[9.651627, 5.57237, 9.992775], [8.272823, 7.164475, 8.606879], [7.583421, 5.174343, 7.0], [3.44701, 4.37829, 9.992775], [11.719833, 5.970396, 8.606879], [11.030431, 3.980264, 7.0], [6.894019, 3.184211, 9.992775], [5.515216, 4.776317, 8.606879], [4.825814, 2.786185, 7.0], [10.341029, 1.990132, 9.992775], [8.962225, 3.582238, 8.606879], [8.272823, 1.592106, 7.0], [4.136412, 0.796053, 9.992775], [2.757608, 2.388158, 8.606879], [2.068206, 0.398026, 7.0], [12.409235, 7.960528, 9.992775], [6.204618, 1.194079, 8.606879], [10.341029, 7.562502, 7.0], [6.204617, 6.766449, 9.992775], [0.0, 0.0, 8.606879], [4.136412, 6.368422, 7.0], [9.961627, 5.74237, 13.394775], [11.340431, 7.334475, 14.618937], [9.272225, 7.732501, 15.971659], [9.272226, 2.160132, 13.394775], [10.651029, 3.752238, 14.618937], [8.582823, 4.150264, 15.971659], [6.514618, 4.548291, 13.394775], [7.893421, 6.140396, 14.618937], [5.825215, 6.538422, 15.971659], [5.825216, 0.966053, 13.394775], [7.204019, 2.558158, 14.618937], [5.135813, 2.956185, 15.971659], [3.067608, 3.354211, 13.394775], [4.446412, 4.946317, 14.618937], [12.029833, 5.344343, 15.971659], [7.20402, 8.130528, 13.394775], [3.75701, 1.364079, 14.618937], [1.688804, 1.762105, 15.971659], [13.408637, 6.936449, 13.394775], [0.31, 0.17, 14.618937], [7.893421, 0.568026, 15.971659]]}, "relaxed": {"symbols": ["S", "Hf", "Se", "S", "Hf", "Se", "S", "Hf", "Se", "S", "Hf", "Se", "S", "Hf", "Se", "S", "Hf", "Se", "S", "Hf", "Se", "S", "Pt", "Se", "S", "Pt", "Se", "S", "Pt", "Se", "S", "Pt", "Se", "S", "Pt", "Se", "S", "Pt", "Se", "S", "Pt", "Se"], "cell": [[9.651627, 0.0, 0.0], [4.825813, 8.358554, 0.0], [0.0, 0.0, 22.846545]], "positions": [[9.648844, 5.570718, 10.015737], [8.272773, 7.164349, 8.624766], [7.582244, 5.173788, 7.0], [3.447294, 4.384633, 10.025899], [11.720281, 5.970547, 8.624007], [11.031177, 3.980138, 7.000267], [6.897287, 3.181745, 10.029935], [5.514647, 4.776829, 8.625129], [4.825818, 2.785975, 7.001167], [10.345632, 1.989596, 10.026355], [8.961813, 3.582504, 8.623946], [8.273601, 1.59223, 7.000934], [4.133735, 0.794433, 10.032139], [2.757369, 2.386978, 8.624588], [2.068444, 0.396609, 7.000448], [12.40732, 7.961962, 10.030407], [6.205138, 1.194225, 8.625019], [10.340722, 7.563235, 7.000327], [6.203494, 6.764795, 10.033297], [0.000238, -8.8e-05, 8.625773], [4.136125, 6.369472, 7.000358], [9.964714, 5.744582, 13.326065], [11.340711, 7.335245, 14.518397], [9.272716, 7.731942, 15.846545], [9.265341, 2.16058, 13.316026], [10.651078, 3.751696, 14.51849], [8.582469, 4.150285, 15.846158], [6.514006, 4.550321, 13.312122], [7.892619, 6.140998, 14.517782], [5.824851, 6.538206, 15.844976], [5.827483, 0.967999, 13.310169], [7.203479, 2.558564, 14.518253], [5.135045, 2.956151, 15.846478], [3.066859, 3.348695, 13.315764], [4.446695, 4.946997, 14.517298], [12.029388, 5.344229, 15.845717], [7.205439, 8.134119, 13.310311], [3.757137, 1.363128, 14.517841], [1.68937, 1.761229, 15.844739], [13.411869, 6.932409, 13.312597], [0.309822, 0.169724, 14.515697], [7.893728, 0.569314, 15.84558]]}}, "notes_on_the_results": {"warnings": ["One barrier is too near zero for this method to settle the type of alignment."]}, "run_times": ["r²SCAN+rVV10 relaxation of a free sheet in VASP, on 9×9 k-points, 2 runs (3 atoms): 334 to 1,118 s each on 16 vCPUs (AMD EPYC, Intel Xeon).", "r²SCAN and HSE06 bands of a free sheet in VASP, on 12×12 k-points (3 atoms): 145 s on 16 vCPUs (Intel Xeon).", "r²SCAN bands of a free sheet with spin–orbit coupling in VASP, on 24×24 k-points (3 atoms): 318 s on 16 vCPUs (Intel Xeon).", "r²SCAN and HSE06 bands of a free sheet in VASP, on 18×18 k-points (3 atoms): 274 s on 16 vCPUs (AMD EPYC).", "r²SCAN bands of a free sheet with spin–orbit coupling in VASP, on 36×36 k-points (3 atoms): 374 s on 16 vCPUs (Intel Xeon).", "r²SCAN+rVV10 search for the stack's spacing in VASP, on 3×3 k-points (42 atoms): 2,361 s on 16 vCPUs (AMD EPYC).", "r²SCAN+rVV10 relaxation of the stack in VASP, on 3×3 k-points (42 atoms): 1,377 s on 16 vCPUs (AMD EPYC).", "r²SCAN+rVV10 energy and dipole of the stack in VASP, on 3×3 k-points (42 atoms): 833 s on 16 vCPUs (AMD EPYC).", "r²SCAN+rVV10 energy and dipole of the stack's lower sheet in VASP, on 3×3 k-points (21 atoms): 852 s on 16 vCPUs (Intel Xeon).", "r²SCAN+rVV10 energy and dipole of the stack's upper sheet in VASP, on 3×3 k-points (21 atoms): 281 s on 16 vCPUs (Intel Xeon)."]}